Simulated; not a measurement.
{"formula": "InGaAlSb3", "space_group": "Imm2", "property": "electric field gradients and quadrupole couplings", "method": {"name": "r²SCAN+rVV10", "program": "dft", "known_error": "In our tests on 74 crystals, 83 quadrupole couplings of various elements lay typically 10% from the measured ones, and within 25% four times in five, though small ones can be far off."}, "notes": ["The gradients are for atoms at rest. Vzz is the tensor's principal value of largest size. A coupling is the size of eQVzz/h, for the isotope's tabulated quadrupole moment Q (Stone, IAEA, INDC(NDS)-0833, 2021). A site's number counts its element's sites in the structure's order.", "Spin–orbit coupling is left out, which can move the gradients at and beside In and Sb. In our tests it moved some heavy elements' by next to nothing, and Bi's in Bi₂Se₃ by over half.", "The remaining notes are on the crystal's structure and ground state.", "Without spin–orbit coupling, a narrow gap in r²SCAN+rVV10 of a compound of Sb, Te, Hg or Tl can be too wide as well as too narrow.", "With spin–orbit coupling a gap in r²SCAN+rVV10 is usually too narrow, so it needn't be nearer the real one than the gap without."], "structure": {"cell": {"a": 4.417, "b": 4.424, "c": 18.834}, "sites": [["In", "2a", 0, 0, 0], ["Ga", "2a", 0, 0, 0.3305], ["Al", "2a", 0, 0, 0.6705], ["Sb", "2b", 0, 0.5, 0.2509], ["Sb", "2b", 0, 0.5, 0.5911], ["Sb", "2b", 0, 0.5, 0.9095]], "relaxed_in": "r²SCAN+rVV10", "starting_structure": "a calculated one from the Materials Project"}, "values": {"sites": {"In": {"Vzz_1e21_V_per_m2": -2.28, "asymmetry": 0.47, "isotope": "115In", "quadrupole_coupling_size_MHz": 42.5, "highest_NQR_line_MHz": 6.96}, "Ga": {"Vzz_1e21_V_per_m2": 0.5, "asymmetry": 0.24, "isotope": "69Ga", "quadrupole_coupling_size_MHz": 2.07, "highest_NQR_line_MHz": 1.05}, "Al": {"Vzz_1e21_V_per_m2": 0.26, "asymmetry": 0.5, "isotope": "27Al", "quadrupole_coupling_size_MHz": 0.922, "highest_NQR_line_MHz": 0.265}, "Sb1": {"Vzz_1e21_V_per_m2": 6.96, "asymmetry": 0.79, "Vzz_axis": "along b", "isotope": "121Sb", "quadrupole_coupling_size_MHz": 91.4, "highest_NQR_line_MHz": 25.0}, "Sb2": {"Vzz_1e21_V_per_m2": -3.3, "asymmetry": 0.02, "Vzz_axis": "along b", "isotope": "121Sb", "quadrupole_coupling_size_MHz": 43.3, "highest_NQR_line_MHz": 13.0}, "Sb3": {"Vzz_1e21_V_per_m2": -4.28, "asymmetry": 0.6, "Vzz_axis": "along b", "isotope": "121Sb", "quadrupole_coupling_size_MHz": 56.2, "highest_NQR_line_MHz": 15.9}}}, "ground_state": {"method": "r²SCAN+rVV10", "program": "dft", "energy_above_hull_meV_per_atom": 13, "magnetic_order": "none"}, "notes_on_the_results": {"notes": ["By Löwdin's projections, Sb1's p orbital along the axis of Vzz holds 1.12 electrons, and the two across it 1.18 each on average; Sb2's p orbital along the axis of Vzz holds 1.20 electrons, and the two across it 1.19 each on average; Sb3's p orbital along the axis of Vzz holds 1.18 electrons, and the two across it 1.13 each on average. These counts move charge from anions to cations, so they compare only between sites with like neighbours, and to about 0.03 electron. In our tests an imbalance of under 0.2 electron followed the gradient poorly."]}, "run_times": {"this_property": ["r²SCAN+rVV10 single point with electric field gradients (6 atoms, 200 k-points): 20 s on 4 vCPUs (AMD EPYC).", "r²SCAN+rVV10 single point (6 atoms, 200 k-points): 28 s on 4 vCPUs (AMD EPYC).", "Together these used 3.2 vCPU-minutes."]}}